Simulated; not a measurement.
{"formula": "VW5Mo6", "space_group": "Immm", "property": "electric field gradients and quadrupole couplings", "method": {"name": "r²SCAN", "program": "dft", "known_error": "In our tests on 74 crystals, 83 quadrupole couplings of various elements lay typically 10% from the measured ones, and within 25% four times in five, though small ones can be far off."}, "notes": ["Spin–orbit coupling is left out, which can move the gradients at and beside W. In our tests it moved some heavy elements' by next to nothing, and Bi's in Bi₂Se₃ by over half."], "caution": "Some of these results are doubtful; see the notes after them.", "values": {"sites": null}, "structure": {"cell": {"a": 4.45, "b": 6.286, "c": 13.341}, "sites": [["V", "2a", 0, 0, 0], ["W", "2d", 0.5, 0, 0.5], ["W", "4i", 0, 0, 0.3338], ["W", "4j", 0.5, 0, 0.1661], ["Mo", "4h", 0, 0.2524, 0.5], ["Mo", "8l", 0, 0.2488, 0.1658]], "relaxed_in": "r²SCAN", "starting_structure": "a calculated one from the Alexandria database"}, "ground_state": {"method": "r²SCAN", "program": "dft", "energy_above_hull_meV_per_atom": 0, "magnetic_order": "none"}, "notes_on_the_results": {"notes": ["The gradients are for atoms at rest. Vzz is the tensor's principal value of largest size, in 10²¹ V/m², and η its asymmetry. C_Q is the size of eQVzz/h, for ⁵¹V, which has spin 7/2 and Q = −52 mb (Stone, IAEA, INDC(NDS)-0833, 2021). A site's number counts its element's sites in the structure's order. None is given as a value, since a gradient at V didn't settle.", "The gradient at V didn't settle, since its Vzz of about +0.05 changes by 0.05 on a coarser mesh of k-points.", "Vzz at other sites: W1 +0.54 (with η = 0.97, so of unsure sign), W2 −0.09, W3 +0.27 (with η = 1.00, so of unsure sign), Mo1 −0.97, Mo2 +0.95. Vzz at W is unsure, since it changes much with the k-points.", "At another element's site that isn't called unsure, a coarser mesh of k-points may change the gradient by up to a quarter, or by 0.04 × 10²¹ V/m² where it is small."]}, "run_times": {"this_property": ["r²SCAN single point with electric field gradients (12 atoms, 1,080 k-points): 19 s on 16 vCPUs (Intel Xeon).", "r²SCAN single point with electric field gradients (12 atoms, 480 k-points): 24 s on 4 vCPUs (AMD EPYC).", "Together these used 6.7 vCPU-minutes."]}}